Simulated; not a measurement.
{"material": "amorphous Si₆₉Zr₁₈Al₁₃ oxynitride with 58% N", "nominal_atomic_percent": {"Al": 5.2, "N": 34.8, "O": 25.2, "Si": 27.6, "Zr": 7.2}, "how_its_cells_were_made": "The learned potential PET-MAD-S 1.6 cooled 6 melts of about 98 atoms (starting temperature 3700 to 4300 K) at 82 to 95 K/ps, with its pressure corrected to DFT's, to 45% of their starting temperature, and then to 300 K in a few ps. VASP, in r²SCAN+rVV10 without spin, then relaxed each glass's atoms and volume at 0 K. Springs kept the hot anions from pairing. So fast a quench leaves more disorder than a real glass has, and the composition may really crystallise or unmix.", "cell": "Number 4 of 6. One cell's values scatter about the glass's.", "atoms_in_the_cell": {"Al": 5, "N": 33, "O": 24, "Si": 26, "Zr": 7}, "structure": {"method": "A learned potential's quench, last relaxed in r²SCAN+rVV10 by our DFT code.", "cubic_cell_side_angstrom": 10.398, "positions_angstrom": {"Al": [[10.06, 8.7, 0.65], [4.66, 7.24, 1.65], [5.69, 2.57, 9.65], [8.71, 2.43, 8.23], [5.82, 6.96, 6.21]], "N": [[8.1, 6.2, 3.29], [0.48, 8.07, 6.64], [1.21, 7.59, 1.01], [3.26, 7.06, 2.99], [9.63, 1.22, 9.47], [7.0, 1.94, 8.61], [1.91, 8.69, 4.64], [9.15, 9.89, 5.09], [0.46, 6.71, 3.82], [5.13, 5.88, 4.89], [8.14, 9.92, 7.72], [9.8, 4.16, 3.03], [2.25, 6.1, 5.96], [4.27, 2.27, 8.36], [5.68, 4.41, 9.85], [3.05, 3.65, 10.32], [9.35, 6.57, 8.49], [5.32, 10.11, 8.27], [3.75, 6.33, 0.38], [8.95, 4.21, 8.41], [3.16, 2.06, 2.29], [4.38, 7.55, 7.4], [4.77, 4.35, 2.11], [1.87, 6.92, 8.68], [6.74, 5.64, 7.3], [1.05, 0.83, 4.86], [1.9, 3.59, 4.96], [9.46, 2.44, 6.45], [0.73, 2.56, 1.14], [10.2, 10.28, 1.55], [3.89, 4.97, 7.91], [8.27, 8.07, 0.99], [3.93, 0.72, 5.82]], "O": [[7.1, 10.22, 10.25], [0.16, 4.98, 0.26], [6.6, 0.14, 5.52], [1.76, 5.04, 2.24], [8.61, 2.22, 1.45], [9.29, 5.39, 5.76], [2.78, 10.35, 8.0], [4.73, 8.99, 4.37], [9.34, 1.6, 3.85], [2.69, 0.91, 0.07], [2.96, 9.72, 2.56], [0.17, 0.32, 7.18], [10.36, 8.92, 9.21], [6.2, 6.46, 1.83], [3.53, 8.69, 9.91], [8.16, 5.46, 0.49], [5.48, 8.87, 1.43], [1.66, 3.39, 7.97], [4.53, 3.24, 4.2], [7.25, 3.24, 3.52], [5.37, 1.95, 0.99], [5.17, 0.98, 3.32], [7.18, 8.02, 5.96], [6.09, 7.92, 9.54]], "Si": [[4.13, 0.79, 7.6], [2.52, 7.34, 10.21], [9.67, 10.3, 8.45], [8.46, 5.51, 7.37], [7.8, 9.5, 6.04], [5.55, 5.06, 8.33], [9.28, 5.27, 9.71], [6.9, 0.28, 8.65], [4.77, 8.55, 8.73], [6.82, 8.74, 0.39], [1.2, 7.28, 5.34], [3.29, 8.62, 3.71], [9.49, 5.61, 3.98], [0.46, 4.15, 1.66], [4.29, 4.72, 0.49], [2.37, 2.34, 0.79], [4.78, 2.64, 2.55], [0.31, 7.53, 8.2], [3.15, 3.51, 8.59], [9.78, 1.13, 5.45], [1.62, 6.69, 2.41], [8.69, 2.79, 2.97], [7.84, 6.57, 1.65], [9.87, 1.38, 0.75], [3.06, 6.42, 7.45], [5.19, 0.15, 4.78]], "Zr": [[4.12, 0.21, 1.21], [1.78, 9.87, 6.42], [0.56, 3.86, 6.42], [2.78, 1.91, 4.38], [6.29, 5.02, 3.48], [3.36, 5.05, 4.31], [0.16, 9.87, 3.55]]}}, "density": {"method": "The volume that VASP's r²SCAN+rVV10 gave after the learned potential's quench.", "known_error": "It was 4% from the measured density (root mean square) in 45 oxide glasses and dense films.", "g_per_cm3": 3.47}, "thermal_conductivity": {"method": "Calculated by the harmonic theory of Allen and Feldman, in r²SCAN+rVV10 without spin, by our plane-wave PAW DFT code. That relaxed the cell's atoms again at its volume, to 0.003 eV/Å, and found its force constants by perturbation theory, at 500 eV and Γ. They were interpolated to 4×4×4 wavevectors, with the long-ranged forces of the Born charges. A mode's diffusivity sums its couplings to the others by the heat flux, and we gave that sum's delta function a Gaussian's standard deviation of 1.7 meV, which is four spacings of the lower half of the modes. The modes have Bose–Einstein statistics, and the structure is frozen at every temperature. Anharmonicity, the long free paths of sound waves, any electrons' heat and a film's interfaces are left out.", "known_error": "It usually reads low, and it failed its check on films. For about 55 bulk oxide glasses at room temperature, it gave a median 0.8 of the measured value, and 0.65 to 1.1 for eight in ten. About a quarter of those were measured as diffusivities, which we multiplied by our own heat capacities. For 19 oxide and nitride films the median was 0.8 too, but that range was 0.5 to 1.6, and it predicted the changes between one laboratory's films no better than assuming none. In–Zn and In–Ga–Zn oxides read 0.45 to 0.75, and no oxide of Hf or Zr could be checked. Other temperatures are nearly unchecked, and the cold values can be much lower still, as Si₃N₄'s was at 100 K.", "at_300_k_w_per_m_k": 1.02, "along_x_y_and_z_at_300_k_w_per_m_k": [0.981, 1.05, 1.03], "by_temperature_w_per_m_k": {"100 K": 0.406, "150 K": 0.626, "200 K": 0.796, "250 K": 0.924, "300 K": 1.02, "400 K": 1.15, "500 K": 1.23, "600 K": 1.28}}, "dielectric_response": {"method": "Perturbation theory in r²SCAN+rVV10 by our DFT code, on a shifted 2×2×2 mesh, with the ions' part from the harmonic modes at Γ. One soft mode can dominate that part in a cell.", "known_error": "These weren't themselves checked against measurements. In 356 oxide cells both constants were a median 2% above those of a method in VASP, whose static constant erred by about 25% against measured oxides. That one was 1.6 to 1.8 times too high for five of nine films with much La or Zr, and only 0.4 to 0.6 of the four highest measured constants, those of Nb₂O₅, SrTa₂O₆, LaLuO₃ and a bismuth borate.", "electronic_dielectric_constant": 3.95, "static_dielectric_constant": 9.8, "mean_born_charges_e": {"Al": 2.92, "N": -2.47, "O": -2.07, "Si": 3.33, "Zr": 4.32}}, "run_times": ["r²SCAN+rVV10 relaxation, perturbation theory with a field and Allen–Feldman sums in our DFT code (95 atoms): 441 s on 16 vCPUs (AMD EPYC)."]}